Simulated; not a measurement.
{"formula": "La2CuIn", "space_group": "P4/mmm", "property": "optical response and colour of a metal", "method": {"name": "r²SCAN", "program": "dft", "known_error": "In our tests on 21 metals, its reflectance near 633 nm missed the measured one by 4 percentage points in the median, but by 19 to 28 in copper, TiN and AuAl₂, and in an earlier test by 38 in VN."}, "notes": ["The spectrum is that of independent particles, without local fields or spin–orbit coupling. The free electrons' damping isn't calculated, but taken as 0.1 eV. The transitions between bands are smeared by 0.1 eV, and their lifetimes, which would smooth peaks and dips, are left out.", "A reflectance is a flat surface's at normal incidence, and the colour is that of its mirror reflection in daylight. They and ε are means over polarisations. The film is free-standing and has that mean ε, and the sunlight is AM1.5G. The sphere is far smaller than the wavelength, and a value for a range is a mean over photon energy. The dip is the lowest clear local minimum from 390 to 750 nm, and its place is only rough.", "r²SCAN puts the filled d bands of Cu too high, so any transitions from them begin too low, in a true metal by some tenths of an eV. These are the figures of the magnetic order that is given, and can change much with that order. The plasma energy and colour can be far off if the moments are false. r²SCAN misplaces the f levels of La, so the transitions from or to them are unreliable.", "The lowest plasmon is taken as the first energy at which ε₁ rises through zero with an ε₂ under 2, or under 5 if that zero is sharp. The strongest peak of energy loss can lie far higher. Over 8 eV ε₁ often grazes zero, so the plasmon can be many eV wide, and another zero could have counted. Its energy hasn't been tested against measurement."], "caution": "The crystal's structure or ground state is in some doubt; see the notes after the results.", "values": {"unscreened_plasma_energy_of_free_electrons_eV": 4.12, "least_unscreened_plasma_energy_over_polarisations_eV": 4.0, "polarisation_of_plasmon_and_onset": "none, as they are those of the mean ε", "lowest_plasmon_eV": 11.32, "interband_onset_eV": null, "reflectance_percent": {"450 nm": 55, "550 nm": 61, "633 nm": 57, "650 nm": 56}, "permittivity_at_633_nm": {"ε1": -1.5, "ε2": 23}, "dip_in_reflectance": {"wavelength_nm": 690, "reflectance_percent": 55}, "interband_ε2": {"0.5 eV": 32, "0.75 eV": 28, "1 eV": 36, "1.25 eV": 35, "1.5 eV": 23, "2 eV": 23, "3 eV": 9.6, "5 eV": 6.6}, "plasmonic_quality_−ε1/ε2_at_633_nm": 0.07, "colour_CIELAB": {"L*": 82, "a*": -4, "b*": 4, "C*": 6}, "sunlight_absorbed_by_an_opaque_piece_percent": 40, "daylight_through_a_10_nm_film_percent": 22, "width_of_hyperbolic_range_eV": 0.0, "absorption_of_a_small_sphere_in_water_um2_per_um3": {"400 to 700 nm": 19, "700 to 1350 nm": 5.2}, "mean_interband_ε2_from_800_to_2500_nm": 31}, "structure": {"cell": {"a": 3.719, "c": 7.953}, "sites": [["La", "2g", 0, 0, 0.2225], ["Cu", "1c", 0.5, 0.5, 0], ["In", "1d", 0.5, 0.5, 0.5]], "relaxed_in": "r²SCAN", "starting_structure": "a guess, made by putting other elements into a structure that a learned potential had relaxed, and scaling its cell"}, "ground_state": {"method": "r²SCAN", "program": "dft", "energy_above_hull_meV_per_atom": 65, "magnetic_order": "ferromagnetic", "kind_of_order_is_decided_in_this_method": false}, "notes_on_the_results": {"notes": ["The free electrons' plasma energy is 4.12 eV (4.0 across c and 4.3 along c). The mean ε₁ first rises through zero at 0.79 eV, but with an ε₂ of 32 that is too damped to count as a plasmon. The lowest zero that is sharp, or has little loss, is the plasmon at 11.32 eV.", "Up to 8 eV, the mean ε₂ of the transitions between bands has a local peak of 38 at 1.1 eV. It is already over 1 at 0.3 eV, the lowest energy that is looked at, so no onset is given. A clear window, in which it stays under 1 just above the plasmon, is looked for only where the plasmon lies under 5 eV.", "The absorption of a small sphere of it in water has no strong, clear peak between 0.5 and 5 eV, but rises to 81 μm² per μm³ by 5 eV. The sphere's plasmon needs ε₁ near −3.5 and a small ε₂.", "From 4.27 eV to 4.62 eV, ε₁ is negative for one polarisation and positive for another, and that is the widest of several such stretches. But to count as hyperbolic it has to be larger in size than ε₂ in both, and no such range is 0.05 eV wide. Within that stretch it comes nearest at 4.40 eV, where ε is −1.6 + 7.8i across c and 0.62 + 7.2i along c.", "The remaining notes are on the crystal's structure and ground state.", "The magnetic order is undecided, since a rougher run with opposed spins, which are slight within the atomic spheres, ended near or below parallel spins and wasn't followed up. DFT often gives a metal weak moments that the real one lacks, so this one's may not be real."]}, "run_times": {"this_property": ["r²SCAN single point with independent-particle optics (4 atoms, 1,960 k-points, 980-point k-mesh for the optics, 84 bands, k·p interpolation between the k-points, spin-polarised): 2.4 min on 4 vCPUs (AMD EPYC)."]}}